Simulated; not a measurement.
{"formula": "Pb2NbO2(SeO3)2Cl", "space_group": "P2_1", "property": "point defect", "of": {"defect": "Bi on Pb's site", "site": ["Pb", "2a", 0.3122, 0.4523, 0.5213]}, "method": {"name": "HSE06 supercell at one k-point, with the atoms held where r²SCAN left them after a search in PBEsol, and corrected for its size", "program": "VASP 6.6.1, with our DFT code for the band gap and the permittivities, and pydefect 0.10.1 for the correction"}, "notes": ["Charges from +1 to −1 were calculated, in a supercell of 56 atoms whose images lie 10.2 Å apart. There, at one mean-value k-point, away from Γ, VASP relaxed eleven defect structures with PBEsol, and then, with r²SCAN, the best at each charge that the defect held. A relaxation stops, often at its first step in the second functional, once it is predicted to gain under 4 meV more in the first or 8 meV in the second, and that gain is counted. One that runs out of steps may have up to 50 meV left. The size correction (after Kumagai and Oba) uses a static permittivity of 13 to 29 by axis. Of two sites it is on the one that is lowest at a charge of +1, by 0.21 eV in PBEsol. Its other charges were started only there, and on another site its levels may differ.", "No charge more positive than +1 was calculated, so this Bi was never pentavalent, and a level may be missing low in the gap. Only the nearest neighbours are listed, so longer bonds may be left out.", "In such a compound of Nb and Pb, HSE06's gap may be too wide as well as too narrow, and the levels' depths err with it.", "The remaining notes are on the crystal's structure and ground state.", "The gap in r²SCAN is typically 20 to 30% too narrow, by our tests."], "caution": "Some of these results are doubtful; see the notes after them.", "values": {"host_band_gap_eV": 3.59, "stable_charges": null, "transition_levels": [{"charges": "+1/0", "above_valence_band_eV": null, "below_conduction_band_eV": null}]}, "structure": {"cell": {"a": 8.656, "b": 5.429, "c": 10.803, "beta": 112.31}, "sites": [["Pb", "2a", 0.1837, 0, 0.202], ["Pb", "2a", 0.3122, 0.4523, 0.5213], ["Nb", "2a", 0.342, 0.4465, 0.9302], ["Se", "2a", 0.1142, 0.9479, 0.7932], ["Se", "2a", 0.483, 0.4443, 0.2715], ["Cl", "2a", 0.1421, 0.9306, 0.4523], ["O", "2a", 0.0918, 0.3998, 0.2654], ["O", "2a", 0.1262, 0.2184, 0.8807], ["O", "2a", 0.1759, 0.7344, 0.923], ["O", "2a", 0.3185, 0.3815, 0.1267], ["O", "2a", 0.3289, 0.505, 0.7648], ["O", "2a", 0.421, 0.6967, 0.3339], ["O", "2a", 0.4383, 0.2198, 0.3672], ["O", "2a", 0.4695, 0.1415, 0.9637]], "relaxed_in": "r²SCAN", "starting_structure": "a measured one from the Crystallography Open Database"}, "ground_state": {"method": "r²SCAN", "program": "our DFT code", "energy_above_hull_meV_per_atom": 0, "magnetic_order": "none"}, "notes_on_the_results": {"notes": ["VASP then ran HSE06 on two of the defect's structures and on the perfect cell, with the atoms held. Those are the states that were stable in r²SCAN or might become so, and the hybrid hasn't tested any other charge. The valence-band top is the perfect cell's highest level, moved by r²SCAN's step from its k-point to the true top, and the gap of 3.6 eV is HSE06's by our DFT code. These values leave out spin–orbit coupling, which hardly changes the ground state's gap.", "The study in r²SCAN has these doubts. An electron traps itself beside it by 0.20 eV, and in the perfect crystal by 0.17 eV, so the defect hardly binds it, and the energy and levels at a charge of 0 aren't counted. The hybrid ran only on its structures, so a level beside a charge of 0 isn't settled here either.", "As the Fermi level rises through the gap, the defect's charge seems to go from +1 to 0. (+1/0) isn't settled, and came out 3.38 eV above the valence-band top and 0.22 eV below the conduction-band bottom. No negative state was found to be stable in the gap (but no starting structure put a second electron into the first one's distortion).", "Counting from the valence-band top, the study from r²SCAN's energies, in the same gap, has (+1/0) at 3.39 eV. That study's energy at a charge of 0 isn't plain r²SCAN's, whose self-interaction tends to spread a carrier. The trapped electron's energy is taken from its orbital, as calculated in the same structure without that carrier. Not all of that study's levels are settled.", "At a charge of +1, it has 6 O at 2.27 to 2.70 Å and 2 Cl at 2.81 to 3.05 Å, where Pb had 6 O at 2.50 to 2.86 Å and 2 Cl at 2.94 to 3.15 Å. At a charge of 0, with one unpaired electron and 71% of the atoms' spin on one Nb, it has 6 O at 2.27 to 2.72 Å and 2 Cl at 2.83 to 3.06 Å, where Pb had 6 O at 2.50 to 2.86 Å and 2 Cl at 2.94 to 3.15 Å.", "At a charge of 0, HSE06 leaves a force of 2.1 eV/Å, net of any in the perfect cell, on an atom, so that state might gain up to some tenths of an eV by relaxing.", "Spin–orbit coupling is left out, and could move a level in the 6p shell of Bi by half an eV or more, though hardly one in its 6s shell. At a charge of −1 the extra electrons spread widely from each of the search's usual starting structures that settled in PBEsol, whose conduction band lies too low. So four distorted starting structures were relaxed again at a k-point where that band lies 0.33 eV higher. None gave a settled structure with those electrons localised in the gap. A DX centre isn't ruled out."], "on_the_method": {"known_error": "Twenty donors' levels were 0.13 eV from measured ones on average, but the eight deeper than 0.1 eV were 0.3 off and the worst 1.2."}}, "run_times": {"this_property": ["Our DFT code, r²SCAN single point (28 atoms, 24 k-points): 23 s on 4 vCPUs (AMD EPYC).", "Our DFT code, r²SCAN single point (28 atoms, 96 k-points): 22 s on 16 vCPUs (AMD EPYC).", "Our DFT code, HSE06 single point with band energies (28 atoms, 30 k-points, bands at 2 k-points): 3.6 min on 32 vCPUs (Intel Xeon).", "Our DFT code, r²SCAN single point with band energies (28 atoms, 50 k-points, bands at 4 k-points): 15 s on 16 vCPUs (AMD EPYC).", "Our DFT code, r²SCAN DFPT Γ-point phonons, permittivity and Born charges with their ground state (28 atoms, 36 k-points, further k-points of its own for the field's response): 2.9 min on 16 vCPUs (AMD EPYC).", "pydefect, finite-size charge corrections, 14 runs: 2 to 3 s each on 4 vCPUs (AMD EPYC), summing to 33 s.", "Its runs, timed or not, include those on the perfect crystal, and the semilocal search for the defect's structures."]}}